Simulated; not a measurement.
{"formula": "Sc2TiTaN4", "space_group": "P2/m", "property": "Bader charges", "method": {"name": "r²SCAN, with Bader's analysis of the density", "program": "our DFT code", "known_error": "In our tests on over 100 crystals, our DFT code's and VASP's mean charges of an element differed by 0.01 e in the median, and by about 0.3 e at most, in perchlorates, where our DFT code's match a calculation with all the electrons."}, "notes": ["A Bader charge is not an oxidation state: in a salt it's usually smaller, and in an alloy it also counts how the atoms share the space.", "Our own script averages the atoms' charges, and gives any maximum of the density on a bond between two like atoms of a non-metal or metalloid to those atoms.", "Electrons between the atoms, as in an electride, count as an atom's unless the density has a maximum there.", "The values leave out spin–orbit coupling."], "values": {"mean_charges_e": {"Sc": 1.77, "Ti": 1.83, "Ta": 2.18, "N": -1.89}, "mean_basin_volumes_Å3": {"Sc": 8.6, "Ti": 8.1, "Ta": 10.7, "N": 12.2}}, "structure": {"cell": {"a": 5.355, "b": 3.095, "c": 5.409, "beta": 109.21}, "sites": [["Sc", "1a", 0, 0, 0], ["Sc", "1e", 0.5, 0.5, 0], ["Ti", "1f", 0, 0.5, 0.5], ["Ta", "1g", 0.5, 0, 0.5], ["N", "2m", 0.2461, 0, 0.7384], ["N", "2n", 0.2522, 0.5, 0.2591]], "relaxed_in": "r²SCAN", "starting_structure": "a calculated one from the Alexandria database"}, "ground_state": {"method": "r²SCAN", "program": "our DFT code", "energy_above_hull_meV_per_atom": 60, "magnetic_order": "none"}, "run_times": {"this_property": ["Our DFT code, r²SCAN single point with Bader charges (8 atoms, 1,008 k-points): 9 s on 16 vCPUs (AMD EPYC)."]}}